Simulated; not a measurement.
{"subject": "A step of wet etching: the In–N bond of In(OH)₂(H₂O)–NHIn(OH)₂(H₂O), attacked in water by HCl, with 3 further water molecules", "context": "The cluster is a free molecule that stands for one site of InN, with no lattice to hold it. A metal starts with at most four neighbours here, fewer than it has in many solids, and so may react far more easily than its film. Its levels include its uptake of water, which is taken to be fast, so they aren't like for like with a nonmetal's. It can take up only the case's own few waters, which it shares with any second metal, so it may still have too few. The etchant is met in hydrochloric acid and the SC-2 clean. Clusters and etchants are crossed systematically, so this needn't be a workable etch, and one step's rate isn't a film's etch rate.", "cluster_smiles": "[OH][In]([OH])(<-[OH2])[NH:2][In:1]([OH])([OH])<-[OH2]", "etchant_smiles": "[ClH:3]", "numbered_atoms": "1 is the centre, 2 leaves it, and 3 or an atom like it attacks. Protons on N, O, S and halogens are free to move, so the names are of the starting forms.", "total_charge": 0, "method": {"search": "A learned potential (OrbMol-v2), with a correction for the solvent that we fitted to DFT, searched at random for the complexes, intermediates and saddles, with protons passing directly or by way of the other molecules. It kept only paths on which the named etchant breaks the named bond, though a water may bind the centre too, and which leave the cluster's other bonds whole. So an attack by another of the molecules, on another bond or on a capping group may be faster. It also left out structures with a further bridge to a metal, which can be much lower. Most of that search ran on a quicker network that we taught to copy the potential, which then refined the lowest. A second search tried more of the waters on each metal, and other ways of sharing them and their protons, at the minima and saddles of the likelier paths, and a third did so again at those that then seemed to decide the barrier. DFT converged those that seemed clearly lower, and ωB97M-V chose among them. B3LYP-D4 binds each of a metal's ligands about 10 kJ/mol more weakly than ωB97M-V. That, and its liking for H₃O⁺, were then allowed for in choosing those forms, the paths and the side wells. All structures are closed shells, so no path by way of radicals, or of the solid's own electrons and holes, was searched.", "structures_and_vibrations": "B3LYP-D4 in PySCF, in a C-PCM continuum of water with SMD's radii (but at least 2 Å for metals), then converged the lowest candidates, followed each saddle downhill to both its ends by relaxations in short steps, and gave the vibrations, by differences of its forces. Its basis is def2-SVP on H to F, and def2-TZVP on heavier atoms without the main groups' f functions, with diffuse functions on N, chalcogens and halogens. Every structure, vibration and energy here is from DFT or beyond. ", "energies": "Final energies are single points by PySCF, in the def2-TZVPD basis with density fitting, in SMD's continuum of water at 25 °C, with SMD18's radii for Br and I and at least 2 Å for each metal. Elements past Kr have def2's scalar-relativistic core potentials, and there is no other relativity, no spin–orbit coupling and no counterpoise correction. The second continuum is C-PCM, with 1.2 times the van der Waals radii (1.32 Å for H, and at least 2.4 Å for metals) and no surface tensions. The values in a vacuum are on the same structures. There most ions with two or more negative charges don't bind their last electrons, which only the basis holds in. CCSD(T) is a composite estimate of its basis limit in a vacuum, with ωB97M-V's solvation energy added: Hartree–Fock in quadruple zeta, MP2's correlation extrapolated from triple and quadruple zeta (both by PySCF), and Psi4's DLPNO-CCSD(T) less its local MP2 in triple zeta, with its normal cut-offs, but for a tight one on pairs and looser ones on triples. The bases are jun-cc-pV(n+d)Z for H, B to F and Al to Cl, cc-pwCVnZ for the d block, and aug-cc-pwCVnZ less its highest diffuse shell for the heavier p block, with core potentials from Cu on. The d block's outer cores and the heavier p block's d shells are correlated, and other cores are frozen. On 14 small reactions of ours, the local approximation was 0.014 eV (0.6% of their mean size) from canonical CCSD(T) on average, and at most 0.04 eV (3%), and bound every complex a little too weakly.", "charges_and_bond_orders": "Charges, Wiberg's bond orders (both in intrinsic atomic orbitals) and frontier levels are ωB97M-V's in SMD. Atoms are numbered by their lines in that point's own structure, and angles are in degrees.", "free_energies": "A free energy adds to each method's energy the zero-point and thermal terms of a rigid rotor and harmonic oscillator, with Grimme's free-rotor entropy for soft modes, at 1 mol/L. Each state is the lowest arrangement that was found for it, with no symmetry number or entropy of conformers, so values are for one bond. Changes of conformer and of hydrogen bonds, the moves of protons away from an intermediate's centre or within the reactants' and products' complexes, and a metal's uptake of water are all taken to be fast.", "barriers_and_rates": "The barrier is the largest rise in free energy along the path, from the separate reactants, their complex, or any intermediate that is reached before that rise's top. B3LYP-D4, with estimated thermal terms, judges which minima off the path are so reached. But where such a minimum seemed deep enough to raise the barrier, and its way in lay within about 30 kJ/mol of that top, ωB97M-V at 25 °C settles it for all methods. Every method's barrier is along the path that is lowest by ωB97M-V, which needn't be its own lowest. Rates are Eyring's, with no tunnelling or recrossing. The continuum is that of pure water at 25 °C at every temperature, which is a rough stand-in for a hot or concentrated bath, and its own entropy is counted in the energy. Bringing molecules together costs a gas's entropy here, so a barrier from the separate reactants probably grows too fast with temperature, by roughly 15 kJ/mol in 100 K, and these rates give no reliable activation energy."}, "known_errors": "These calculations missed their check against measurements, in every method. On 31 measured rates of molecules in water, ωB97M-V's barriers are 13 kJ/mol (17%) off on average, which is over a hundredfold in rate. It orders 49 of 53 clearly different pairs of molecules' rates rightly, but its differences are about as far off as the measured ones are large. Against 19 etch rates of Si, Ge and their compounds, each taken as one site's barrier, it's 27 kJ/mol (30%) off, and orders only 16 of 21 clear pairs rightly, so it doesn't predict selectivities. Its 22 activation energies are 30 kJ/mol (51%) too low on average. No molecule tested an oxidation, fluoride's attack on Si, or any bond of Si or Ge but Si–O, and nothing tested HfO₂, ZrO₂, a low-k film or any III–V compound but AlN. For metals, ωB97M-V's barriers are 15 kJ/mol (29%) too low on average for eight exchanges on dissolved Al and Ga. Against nine etch rates of metals' oxides they are 44 (54%) too low, and order only 8 of 14 clear pairs rightly. In our own tests, three new searches in place of the one, with an earlier and less thorough way of following them up, moved 102 barriers by 4 kJ/mol (6%) on average, 13 of them by over 10, and by at most 26. Converging and vibrating the structures again in a triple-zeta basis on every atom moved 21 smaller cases' barriers by 1.2 kJ/mol (1.4%) on average, and by at most 4. The forces leave out the grid's response. Adding it, on a finer grid, moved 34 structures' free energies by 0.3 kJ/mol on average (0.4% of a typical barrier), and by at most 3.", "separate_reactants": {"about": "The zero of every level is the cluster alone at 1 mol/L, and the etchant together with its waters at 1 mol/L, each in the continuum. That leaves out the coming together of Cl⁻ and H₃O⁺ from a dilute bath, whose free energy is +22 kJ/mol by ωB97M-V at 1 mol/L, from three waters round each. The cluster's form has NH₂(In)(In) and OH(In) in place of the named form's NH(In)(In) and OH₂(In), since none was found that is clearly lower by ωB97M-V. Its metal has taken up no more water there, so the other levels include any that it then binds.", "cluster": {"centre": "In6", "centre's_charge": 1.61, "centre's_neighbours": [{"atoms": "In6–N5", "group": "NH₂(In), which leaves", "length_ang": 2.187, "bond_order": 0.46, "charge": -1.01, "hydrogen_bonds_accepted": 0}, {"atoms": "In6–O7", "group": "OH", "length_ang": 2.103, "bond_order": 0.48, "charge": -0.92, "hydrogen_bonds_accepted": 1, "angle_from_the_leaving_atom": 97}, {"atoms": "In6–O8", "group": "OH", "length_ang": 2.077, "bond_order": 0.54, "charge": -0.97, "hydrogen_bonds_accepted": 1, "angle_from_the_leaving_atom": 99}, {"atoms": "In6–O9", "group": "OH", "length_ang": 2.053, "bond_order": 0.62, "charge": -0.98, "hydrogen_bonds_accepted": 0, "angle_from_the_leaving_atom": 119}], "highest_filled_eV": -10.499, "lowest_empty_eV": -0.056}, "etchant_with_its_waters": {"molecules": "Cl⁻ + H₃O⁺ + 2 H₂O", "highest_filled_eV": -9.665}}, "mechanism": "binding first: the metal takes a new group, beside its waters or in place of one, and the bond breaks afterwards", "lowest_path_found": [{"point": "the reactants' complex", "molecules": "In₂H₁₆NO₉⁺ + Cl⁻", "free_energy_at_25_C_kJ_per_mol": {"ωB97M-V": -96.4, "PBE0-D3(BJ)": -77.8, "r²SCAN-D4": -95.0, "LC-ωPBE-D3(BJ)": -86.7, "ωB97M-V in C-PCM": -117.1}, "energy_without_thermal_terms_by_ωB97M-V_kJ_per_mol": -161.5, "centre": "In6", "centre's_charge": 1.58, "centre's_neighbours": [{"atoms": "In6–N5", "group": "NH₂(In), which leaves", "length_ang": 2.159, "bond_order": 0.49, "charge": -1.0, "hydrogen_bonds_accepted": 0}, {"atoms": "In6–O7", "group": "OH₂", "length_ang": 2.325, "bond_order": 0.25, "charge": -0.73, "hydrogen_bonds_accepted": 0, "angle_from_the_leaving_atom": 91}, {"atoms": "In6–O8", "group": "OH", "length_ang": 2.054, "bond_order": 0.61, "charge": -0.99, "hydrogen_bonds_accepted": 0, "angle_from_the_leaving_atom": 126}, {"atoms": "In6–O11", "group": "OH", "length_ang": 2.092, "bond_order": 0.49, "charge": -0.94, "hydrogen_bonds_accepted": 1, "angle_from_the_leaving_atom": 112}, {"atoms": "In6–O13", "group": "OH₂", "length_ang": 2.282, "bond_order": 0.28, "charge": -0.77, "hydrogen_bonds_accepted": 0, "angle_from_the_leaving_atom": 87}]}, {"point": "saddle 1", "what": "Between the two ends of its descents, In6–Cl10 forms.", "unstable_mode_per_cm": "62i", "that_mode_mostly_changes": ["In6–Cl10"], "free_energy_at_25_C_kJ_per_mol": {"ωB97M-V": -77.1, "PBE0-D3(BJ)": -61.5, "r²SCAN-D4": -74.7, "LC-ωPBE-D3(BJ)": -67.6, "ωB97M-V in C-PCM": -99.1}, "energy_without_thermal_terms_by_ωB97M-V_kJ_per_mol": -147.7, "centre": "In6", "centre's_charge": 1.5, "centre's_neighbours": [{"atoms": "In6–N5", "group": "NH₂(In), which leaves", "length_ang": 2.166, "bond_order": 0.48, "charge": -1.0, "hydrogen_bonds_accepted": 0}, {"atoms": "In6–O7", "group": "OH₂", "length_ang": 2.294, "bond_order": 0.28, "charge": -0.76, "hydrogen_bonds_accepted": 0, "angle_from_the_leaving_atom": 99}, {"atoms": "In6–O8", "group": "OH", "length_ang": 2.135, "bond_order": 0.42, "charge": -0.89, "hydrogen_bonds_accepted": 2, "angle_from_the_leaving_atom": 93}, {"atoms": "In6–O9", "group": "OH", "length_ang": 2.053, "bond_order": 0.61, "charge": -0.98, "hydrogen_bonds_accepted": 0, "angle_from_the_leaving_atom": 151}, {"atoms": "In6–Cl10", "group": "Cl", "length_ang": 3.187, "bond_order": 0.21, "charge": -0.71, "hydrogen_bonds_accepted": 2, "angle_from_the_leaving_atom": 74}, {"atoms": "In6–O13", "group": "OH₂", "length_ang": 2.363, "bond_order": 0.24, "charge": -0.74, "hydrogen_bonds_accepted": 0, "angle_from_the_leaving_atom": 87}]}, {"point": "intermediate 1", "what": "an intermediate with the bond whole, and a new group other than water on the metal", "molecules": "In₂H₁₄NO₈Cl + H₂O", "free_energy_at_25_C_kJ_per_mol": {"ωB97M-V": -113.5, "PBE0-D3(BJ)": -95.3, "r²SCAN-D4": -113.4, "LC-ωPBE-D3(BJ)": -104.4, "ωB97M-V in C-PCM": -142.9}, "energy_without_thermal_terms_by_ωB97M-V_kJ_per_mol": -174.8, "centre": "In6", "centre's_charge": 1.42, "centre's_neighbours": [{"atoms": "In6–N5", "group": "NH₂(In), which leaves", "length_ang": 2.237, "bond_order": 0.4, "charge": -1.01, "hydrogen_bonds_accepted": 0}, {"atoms": "In6–O7", "group": "OH", "length_ang": 2.136, "bond_order": 0.44, "charge": -0.93, "hydrogen_bonds_accepted": 1, "angle_from_the_leaving_atom": 93}, {"atoms": "In6–O8", "group": "OH₂", "length_ang": 2.309, "bond_order": 0.25, "charge": -0.76, "hydrogen_bonds_accepted": 0, "angle_from_the_leaving_atom": 95}, {"atoms": "In6–O9", "group": "OH", "length_ang": 2.122, "bond_order": 0.47, "charge": -0.95, "hydrogen_bonds_accepted": 1, "angle_from_the_leaving_atom": 96}, {"atoms": "In6–Cl10", "group": "Cl", "length_ang": 2.53, "bond_order": 0.59, "charge": -0.6, "hydrogen_bonds_accepted": 0, "angle_from_the_leaving_atom": 96}, {"atoms": "In6–O13", "group": "OH₂", "length_ang": 2.392, "bond_order": 0.21, "charge": -0.72, "hydrogen_bonds_accepted": 0, "angle_from_the_leaving_atom": 175}]}, {"point": "saddle 2", "what": "Between the two ends of its descents, In6–N5 breaks and H14 moves from O1 to N5.", "unstable_mode_per_cm": "139i", "that_mode_mostly_changes": ["N5–In6", "N5–H14"], "free_energy_at_25_C_kJ_per_mol": {"ωB97M-V": -52.9, "PBE0-D3(BJ)": -40.4, "r²SCAN-D4": -58.6, "LC-ωPBE-D3(BJ)": -43.5, "ωB97M-V in C-PCM": -79.9}, "energy_without_thermal_terms_by_ωB97M-V_kJ_per_mol": -117.8, "centre": "In6", "centre's_charge": 1.44, "centre's_neighbours": [{"atoms": "In6–N5", "group": "NH₂(In), which leaves", "length_ang": 2.946, "bond_order": 0.12, "charge": -1.02, "hydrogen_bonds_accepted": 1}, {"atoms": "In6–O1", "group": "OH₂", "length_ang": 2.312, "bond_order": 0.24, "charge": -0.74, "hydrogen_bonds_accepted": 0, "angle_from_the_leaving_atom": 62}, {"atoms": "In6–O7", "group": "OH", "length_ang": 2.09, "bond_order": 0.5, "charge": -0.92, "hydrogen_bonds_accepted": 1, "angle_from_the_leaving_atom": 79}, {"atoms": "In6–O8", "group": "OH", "length_ang": 2.08, "bond_order": 0.51, "charge": -0.93, "hydrogen_bonds_accepted": 1, "angle_from_the_leaving_atom": 77}, {"atoms": "In6–O9", "group": "OH₂", "length_ang": 2.253, "bond_order": 0.29, "charge": -0.76, "hydrogen_bonds_accepted": 0, "angle_from_the_leaving_atom": 103}, {"atoms": "In6–Cl10", "group": "Cl", "length_ang": 2.46, "bond_order": 0.67, "charge": -0.56, "hydrogen_bonds_accepted": 0, "angle_from_the_leaving_atom": 158}], "other_changing_bonds": [{"atoms": "N5–H14", "length_ang": 1.808, "bond_order": 0.1}]}, {"point": "the products' complex", "molecules": "InH₁₁NO₅⁺ + InH₅O₄Cl⁻", "free_energy_at_25_C_kJ_per_mol": {"ωB97M-V": -126.9, "PBE0-D3(BJ)": -107.5, "r²SCAN-D4": -131.4, "LC-ωPBE-D3(BJ)": -119.7, "ωB97M-V in C-PCM": -156.3}, "energy_without_thermal_terms_by_ωB97M-V_kJ_per_mol": -180.9, "centre": "In6", "centre's_charge": 1.46, "centre's_neighbours": [{"atoms": "In6–N5", "group": "NH₃(In), which leaves", "length_ang": 6.475, "bond_order": 0, "charge": -0.81, "hydrogen_bonds_accepted": 0}, {"atoms": "In6–O7", "group": "OH", "length_ang": 2.105, "bond_order": 0.46, "charge": -0.93, "hydrogen_bonds_accepted": 1}, {"atoms": "In6–O9", "group": "OH", "length_ang": 2.103, "bond_order": 0.47, "charge": -0.92, "hydrogen_bonds_accepted": 1}, {"atoms": "In6–Cl10", "group": "Cl", "length_ang": 2.539, "bond_order": 0.58, "charge": -0.61, "hydrogen_bonds_accepted": 0}, {"atoms": "In6–O11", "group": "OH", "length_ang": 2.075, "bond_order": 0.56, "charge": -1.01, "hydrogen_bonds_accepted": 0}, {"atoms": "In6–O13", "group": "OH₂", "length_ang": 2.286, "bond_order": 0.26, "charge": -0.77, "hydrogen_bonds_accepted": 0}]}], "barrier": {"at_25_C_kJ_per_mol": {"ωB97M-V": 60.6, "PBE0-D3(BJ)": 54.9, "r²SCAN-D4": 54.7, "LC-ωPBE-D3(BJ)": 60.9, "ωB97M-V in C-PCM": 63.0}, "range_over_the_methods_kJ_per_mol": 8.3, "that_range_as_percent_of_ωB97M-V's_barrier": 14, "by_ωB97M-V_it_runs": "from intermediate 1 to saddle 2", "its_parts_by_ωB97M-V_kJ_per_mol": {"energy_in_a_vacuum": 79.2, "the_continuum": -22.2, "zero_point_energy": -1.4, "thermal_enthalpy": -3.6, "minus_T_times_entropy": 8.6}, "the_same_rise_by_the_structures'_B3LYP-D4_kJ_per_mol": 58.6}, "rates": [{"celsius": 25, "barrier_by_ωB97M-V_kJ_per_mol": 60.6, "log10_of_the_rate_per_second_with_1_mol_per_L_of_etchant_with_its_parts_together": {"ωB97M-V": 2.2, "PBE0-D3(BJ)": 3.2, "r²SCAN-D4": 3.2, "LC-ωPBE-D3(BJ)": 2.1, "ωB97M-V in C-PCM": 1.8}}, {"celsius": 80, "barrier_by_ωB97M-V_kJ_per_mol": 61.9, "log10_of_the_rate_per_second_with_1_mol_per_L_of_etchant_with_its_parts_together": {"ωB97M-V": 3.7, "PBE0-D3(BJ)": 4.5, "r²SCAN-D4": 4.6, "LC-ωPBE-D3(BJ)": 3.7, "ωB97M-V in C-PCM": 3.4}}], "net_reaction": {"about": "That bond's reaction with the neutral reagent, between separate molecules in the continuum with no explicit water, each at 1 mol/L but for water, which is pure. The form of [OH][In]([OH])(<-[OH2])[NH][In]([OH])([OH])<-[OH2] that is used has NH₂(In)(In) and OH(In) in place of the named form's NH(In)(In) and OH₂(In), since none was found that is clearly lower by ωB97M-V. The form of [NH2][In]([OH])([OH])<-[OH2] that is used has NH₃(In) and OH(In) in place of the named form's NH₂(In) and OH₂(In), since none was found that is clearly lower by ωB97M-V. Against eight measured equilibria, ωB97M-V's net reactions are 28 kJ/mol (109%) too favourable for the four in which HF replaces a borate's OH, and 6 (47%) off on average for the rest.", "smiles": "Cl + [OH][In]([OH])(<-[OH2])[NH][In]([OH])([OH])<-[OH2] >> [NH2][In]([OH])([OH])<-[OH2] + [OH][In]([OH])(<-[OH2])[Cl]", "free_energy_at_25_C_kJ_per_mol": {"ωB97M-V": -95.5, "PBE0-D3(BJ)": -93.4, "r²SCAN-D4": -92.3, "LC-ωPBE-D3(BJ)": -92.7, "CCSD(T)": -95.9, "ωB97M-V in C-PCM": -88.5}, "energy_without_thermal_terms_by_ωB97M-V_kJ_per_mol": -75.0}, "starts_in_the_search": 11847, "series": ["M(OH)₂(H₂O)–NHM(OH)₂(H₂O), in which what changes is the element M", "In(OH)₂(H₂O)–NHIn(OH)₂(H₂O) with each etchant"], "structures_ang": {"the separate cluster": ["O -2.229 1.832 -2.469", "In -0.984 1.252 -0.965", "O -0.206 2.539 0.424", "O -2.220 -0.074 0.320", "N 0.563 -0.207 -1.372", "In 1.303 -1.024 0.517", "O -0.541 -1.756 1.215", "O 1.794 0.762 1.458", "O 2.682 -2.544 0.463", "H -2.648 2.674 -2.230", "H 0.494 2.023 0.883", "H -1.608 -0.803 0.740", "H -2.925 -0.537 -0.162", "H 0.206 -0.956 -1.974", "H -0.545 -1.877 2.176", "H 1.962 0.624 2.402", "H 3.574 -2.164 0.467", "H 1.327 0.236 -1.892"], "the reactants' complex": ["O -0.896 0.600 1.764", "In 1.226 0.199 0.996", "O 1.505 2.108 0.076", "O 2.095 0.535 2.857", "N 0.463 -0.684 -0.868", "In -1.248 0.329 -1.709", "O -2.647 -1.438 -1.137", "O -1.935 0.150 -3.637", "O 3.340 -0.563 0.263", "Cl -2.219 -2.288 1.813", "O -2.251 1.477 -0.277", "O 0.885 -1.980 1.853", "O 0.149 2.097 -2.068", "H -2.528 -2.225 -1.694", "H 1.288 2.826 0.689", "H 2.473 1.427 2.868", "H 1.218 -0.684 -1.559", "H 0.231 -1.668 -0.709", "H -2.509 -1.748 -0.202", "H -1.451 0.766 -4.207", "H 3.337 -1.450 -0.134", "H 3.969 -0.617 1.002", "H 0.705 2.206 -1.196", "H -3.168 1.179 -0.185", "H -1.459 1.017 1.026", "H -0.083 -2.193 1.875", "H 1.183 -2.044 2.775", "H -1.343 -0.263 1.927", "H -0.327 2.931 -2.202"], "saddle 1": ["O 2.330 0.531 -0.690", "In 1.469 -1.544 -0.200", "O 0.839 -1.623 -2.192", "O 3.256 -2.362 0.371", "N 0.073 -0.554 1.127", "In -1.364 0.678 0.073", "O -1.477 -0.506 -1.889", "O 0.145 1.941 -0.755", "O -3.275 1.385 -0.179", "Cl -2.739 -2.177 0.415", "O 0.768 3.469 1.323", "O 0.105 -3.408 0.130", "O -1.417 2.057 1.991", "H 2.889 0.898 0.013", "H -2.043 -1.255 -1.611", "H 3.094 -3.214 0.805", "H -0.423 -1.232 1.710", "H 0.594 0.054 1.766", "H -0.572 -0.931 -2.100", "H -0.109 2.328 -1.605", "H -3.685 0.918 -0.923", "H 0.145 -4.043 -0.604", "H -0.621 2.652 1.925", "H 0.621 4.413 1.162", "H 0.605 3.016 0.446", "H -0.846 -3.123 0.186", "H 1.423 -1.086 -2.749", "H 1.527 1.155 -0.769", "H -1.314 1.566 2.823"], "intermediate 1": ["O -0.001 -1.406 -2.644", "In 1.510 -0.079 -1.527", "O 2.757 1.271 -0.126", "O 2.709 0.127 -3.184", "N -0.198 1.098 -0.987", "In -1.632 0.088 0.401", "O -1.850 -1.602 -0.887", "O -0.046 -1.246 1.419", "O -1.224 1.324 2.077", "Cl -3.699 1.316 -0.387", "O 1.379 1.743 2.083", "O 1.926 -1.652 -0.200", "O -3.013 -1.150 1.911", "H -0.780 -1.558 -1.980", "H 2.250 1.459 0.723", "H 3.462 0.697 -2.968", "H -0.712 1.350 -1.836", "H 0.101 1.982 -0.569", "H -2.725 -1.590 -1.301", "H 0.326 -0.792 2.191", "H -1.723 2.151 2.002", "H 3.590 0.856 0.147", "H 0.345 -2.283 -2.873", "H 0.374 1.625 2.070", "H 1.532 2.630 2.441", "H 0.749 -1.459 0.816", "H 1.797 -2.504 -0.644", "H -3.558 -1.804 1.442", "H -3.647 -0.592 2.391"], "saddle 2": ["O -1.690 0.482 -2.610", "In 0.904 -1.326 0.806", "O 0.721 0.150 2.294", "O 1.691 -3.101 1.527", "N 0.144 -0.935 -1.141", "In -1.744 1.206 -0.415", "O -2.812 -0.488 0.181", "O 0.006 2.246 -0.841", "O -1.326 1.536 1.773", "Cl -3.511 2.891 -0.718", "O 3.018 -0.469 0.338", "O -1.188 -2.073 1.396", "O 2.544 1.647 -1.158", "H -0.999 -0.181 -2.321", "H 1.518 0.700 2.329", "H 2.658 -3.066 1.472", "H -0.187 -1.844 -1.482", "H 0.956 -0.707 -1.722", "H -3.170 -0.943 -0.597", "H 0.012 3.069 -0.329", "H -2.041 1.201 2.337", "H -0.475 0.991 2.032", "H -2.474 -0.036 -2.858", "H 2.894 0.327 -0.267", "H 3.559 -1.101 -0.162", "H -1.880 -1.466 0.948", "H -1.365 -2.036 2.349", "H 1.561 1.845 -1.056", "H 2.676 1.485 -2.105"], "the products' complex": ["O -3.021 1.426 -0.352", "In -1.057 0.956 -0.872", "O 0.960 0.661 -1.394", "O -0.436 1.241 1.288", "N -1.695 0.827 -3.061", "In 1.747 -1.740 1.786", "O 1.887 0.359 1.880", "O -0.656 3.257 -1.193", "O -0.144 -2.449 1.198", "Cl 1.322 -2.018 4.273", "O 3.389 -3.004 1.684", "O -1.308 -1.266 -0.711", "O 2.128 -1.401 -0.443", "H -3.079 1.599 0.600", "H 3.528 -3.407 2.554", "H -1.053 0.823 1.909", "H -2.663 0.511 -3.160", "H -1.108 0.175 -3.588", "H 2.083 0.631 2.789", "H 0.272 3.515 -1.064", "H 0.504 0.892 1.536", "H -1.627 1.736 -3.528", "H 1.868 -2.157 -0.991", "H -1.163 3.809 -0.574", "H 1.497 1.418 -1.116", "H -0.846 -1.737 0.093", "H -2.241 -1.529 -0.681", "H -0.724 -2.549 1.968", "H 1.639 -0.580 -0.830"]}, "run_times": ["search by a learned potential (OrbMol-v2) plus a model of solvation (29 atoms): 600 s on 32 vCPUs (Intel Xeon).", "convergence of saddles, with the descents to their ends, by B3LYP-D4 in C-PCM water, in PySCF, 4 runs (29 atoms): 771 to 1,073 s each on 16 vCPUs (AMD EPYC, Intel Xeon).", "relaxation of the lowest candidates by B3LYP-D4 in C-PCM water, in PySCF, 6 runs (29 atoms): 112 to 776 s each on 16 vCPUs (AMD EPYC, Intel Xeon).", "search by a learned potential (OrbMol-v2) plus a model of solvation, 11 runs (11 to 29 atoms): 42 to 1,110 s each on 16 vCPUs (AMD EPYC, Intel Xeon).", "vibrations by B3LYP-D4 in C-PCM water, in PySCF, 6 runs (29 atoms): 768 to 1,283 s each on 32 vCPUs (AMD EPYC, Intel Xeon).", "def2-TZVPD single points in PySCF, in four functionals in SMD water, and in ωB97M-V also in C-PCM and a vacuum, 10 runs (29 atoms): 789 to 1,230 s each on 8 vCPUs (AMD EPYC, Intel Xeon).", "relaxation of the lowest candidates by B3LYP-D4 in C-PCM water, in PySCF (18 atoms): 247 s on 8 vCPUs (AMD EPYC).", "vibrations by B3LYP-D4 in C-PCM water, in PySCF (18 atoms): 403 s on 16 vCPUs (AMD EPYC).", "relaxation of the lowest candidates by B3LYP-D4 in C-PCM water, in PySCF, 4 runs (2 to 11 atoms): 16 to 324 s each on 4 vCPUs (AMD EPYC).", "vibrations by B3LYP-D4 in C-PCM water, in PySCF, 4 runs (2 to 11 atoms): 7 to 174 s each on 4 vCPUs (AMD EPYC).", "search by a learned potential (OrbMol-v2) plus a model of solvation, 2 runs (2 to 9 atoms): 9 to 236 s each on 4 vCPUs (AMD EPYC).", "def2-TZVPD single points in PySCF, in four functionals in SMD water, and in ωB97M-V also in C-PCM and a vacuum, 5 runs (2 to 18 atoms): 9 to 525 s each on 4 vCPUs (AMD EPYC, Intel Xeon)."]}